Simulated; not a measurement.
{"formula": "Ni2PtS6", "space_group": "C2/m", "property": "band gap", "method": {"name": "HSE06, without phonons or spin–orbit coupling, but for the values that name the coupling", "program": "dft", "known_error": "In our tests on eight compounds of Cr, Fe, Co or Ni without moments, HSE06's gap was always wider than the measured one, by 0.5 to 2.3 eV, about as much as it lay above plain r²SCAN's."}, "notes": ["HSE06's band edges were sought on its k-mesh, at points where the ground state's bands lie at or near their edges, and where its own levels pointed to a narrower gap. So a place that symmetry doesn't fix is usually taken from those bands, and is only rough.", "The change that spin–orbit coupling makes to the gap is from HSE06 made self-consistent with it.", "Coordinates of k are in the reciprocal axes of the conventional cell."], "values": {"band_gap_eV": 0.57, "gap_type": "indirect", "valence_top_at": "near k = (0.04, 0.07, 0.24)", "conduction_bottom_at": "near k = (0, 0.5, 0)", "least_direct_gap_eV": 0.82, "least_direct_gap_at": "near k = (0.26, 0, 0.17)", "band_gap_with_spin_orbit_eV": 0.57, "least_direct_gap_with_spin_orbit_eV": 0.82}, "structure": {"cell": {"a": 11.087, "b": 3.383, "c": 9.53, "beta": 114.74}, "sites": [["Ni", "4i", 0.3306, 0, 0.662], ["Pt", "2a", 0, 0, 0], ["S", "4i", 0.019, 0, 0.2577], ["S", "4i", 0.3168, 0, 0.421], ["S", "4i", 0.3366, 0, 0.903]], "relaxed_in": "r²SCAN+rVV10", "starting_structure": "a calculated one from the Alexandria database"}, "ground_state": {"method": "r²SCAN+rVV10", "program": "dft", "energy_above_hull_meV_per_atom": 97, "band_gap_eV": 0.13, "band_gap_with_spin_orbit_eV": 0.14, "magnetic_order": "none"}, "notes_on_the_results": {"notes": ["The coupling changes the ground state's gap by at most a third, and on average narrows its direct gaps by under a third of the least one, so the bands are taken not to be inverted by it."]}, "run_times": {"this_property": ["HSE06 single point with band energies, 9 runs (9 atoms): from 18 s (54 k-points, bands at 9 k-points) to 30 s (120 k-points, bands at 9 k-points) on 16 vCPUs (AMD EPYC), summing to 3.8 min.", "HSE06 single point, 3 runs (9 atoms): from 28 s (54 k-points) to 74 s (120 k-points) on 16 vCPUs (AMD EPYC), summing to 2.7 min.", "HSE06+SOC single point with band energies, 3 runs (9 atoms, 100 k-points): from 3.5 min (bands at 11 k-points) to 3.9 min (bands at 10 k-points) on 16 vCPUs (AMD EPYC), summing to 11 min.", "Together these used 4.6 vCPU-hours."]}}